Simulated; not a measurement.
{"formula": "Mg13Ir3", "space_group": "R-3c", "property": "orbital make-up of the electronic states", "method": {"name": "r²SCAN, with Löwdin's projections of the states", "program": "our DFT code", "known_error": "In our tests on 61 crystals, our DFT code and VASP agreed within 0.05 eV on a centre and 1 point on a share nine times in ten, but another choice of orbitals often changes a share by 10 to 60% of itself, and typically moves a centre by 0.1 eV, or by 0.3 for an early metal's d and 0.7 for a metal's p."}, "notes": ["Our DFT code projects the states on free atoms' orbitals, made orthogonal by Löwdin's method, and our own script averages over energy, so counts and shares are approximate.", "A shell's centre is the mean energy of the middle 80% of its filled states, over all its element's atoms, and its marks are the means around their 10% and 90% points. Its count includes its share of the bonds, so a formally empty shell has one too.", "Energies are from the Fermi level, and states are counted down to −12 eV. A shell may have gaps between its marks, so its centre is a mean and needn't be a level. Weight in a distant band can pull a mark far out, and the centre too.", "Densities of states are of both spins, and are converged to about 5%, except beside narrow peaks and in dips. Those at the Fermi level are averaged over about 0.1 eV, so beside a steep edge they take in its tail.", "These states are calculated without spin–orbit coupling, which would split Ir 5d."], "caution": "Some of these results are doubtful; see the notes after them.", "values": {"filled_shells": {"Ir 5d": {"electrons_per_atom": 8.8, "centre_eV": -2.3, "lower_mark_eV": -3.2, "upper_mark_eV": -1.2}}, "states_at_the_fermi_level_per_eV_per_atom": 0.52, "mean_states_per_eV_per_atom_in_ranges_from_the_fermi_level": {"−1.5 to 0 eV": 0.42, "−0.3 to 0 eV": 0.51, "0 to 0.3 eV": 0.48, "0 to 1.5 eV": 0.32}, "shares_at_the_fermi_level_percent": {"Ir 5d": 18, "the rest": 82}, "states_at_the_fermi_level_per_eV_per_atom_of_its_element": {"Ir 5d": 0.51}}, "structure": {"cell": {"a": 15.983, "c": 8.436}, "sites": [["Mg", "6a", 0, 0, 0.25], ["Mg", "18d", 0.5, 0, 0], ["Mg", "18e", 0.3686, 0, 0.25], ["Mg", "36f", 0.0318, 0.1757, 0.0789], ["Ir", "18e", 0.8279, 0, 0.25]], "relaxed_in": "r²SCAN", "starting_structure": "a measured one from the Crystallography Open Database"}, "ground_state": {"method": "r²SCAN", "program": "our DFT code", "energy_above_hull_meV_per_atom": 17, "magnetic_order": "none"}, "notes_on_the_results": {"notes": ["Within 1.5 eV of the Fermi level the density of states, per eV and atom and averaged over about 0.1 eV, is highest (0.53) at −0.15 eV. Within 1.5 eV of the Fermi level it is lowest (0.17) at the upper end of that range.", "The rest of the states lies in shells that aren't named, such as most elements' outer s, or in no orbital, as between the atoms. At the Fermi level it is so large that the named shells are a poor description. Most metals' empty p shells aren't projected on, so their neighbours' counts and shares take in part of that weight."]}, "run_times": {"this_property": ["Our DFT code, r²SCAN single point with density of states (32 atoms, 5×5×5 k-mesh, 9×9×9 k-mesh for the density of states): 81 s on 16 vCPUs (AMD EPYC)."]}}